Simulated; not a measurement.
{"formula": "Ga4SnS7", "space_group": "Pc", "property": "relaxed structure and ground state", "method": {"name": "SCAN", "program": "VASP 6.6.1", "in_general": "The crystal is relaxed with density functional theory in VASP, a plane-wave PAW code, using SCAN, a meta-GGA functional, with spin. DFT starts from a learned potential's guess (PET-MAD or PET-OMat) where that lies near the starting structure, and from the starting structure too where the guess goes far. A few collinear magnetic orders are tried wherever a moment survives, and the relaxation keeps the starting symmetry unless such an order lowers it. All this is at 0 K, for perfectly ordered crystals, without zero-point energy, spin–orbit coupling, a Hubbard U or long-range dispersion forces. VASP gives the energies, forces and stresses, and our own optimiser moves the atoms and the cell, with the stress corrected for the finite cutoff."}, "values": {"volume_Å3_per_atom": 23.29, "density_g_per_cm3": 3.7, "formation_energy_eV_per_atom": -0.737, "band_gap_eV": 2.67, "least_direct_gap_eV": 2.89, "magnetic_order": "none"}, "structure": {"cell": {"a": 7.294, "b": 6.402, "c": 12.483, "beta": 106.45}, "sites": [["Ga", "2a", 0, 0.0615, 0], ["Ga", "2a", 0.2495, 0.4254, 0.5098], ["Ga", "2a", 0.3711, 0.2465, 0.2442], ["Ga", "2a", 0.5053, 0.0736, 0.0028], ["Sn", "2a", 0.8498, 0.3697, 0.1998], ["S", "2a", 0.0916, 0.0644, 0.1922], ["S", "2a", 0.2165, 0.2442, 0.9296], ["S", "2a", 0.3641, 0.4191, 0.6944], ["S", "2a", 0.4784, 0.263, 0.4386], ["S", "2a", 0.6041, 0.0613, 0.1946], ["S", "2a", 0.7324, 0.2602, 0.9563], ["S", "2a", 0.9624, 0.2707, 0.4367]], "relaxed_in": "SCAN", "starting_structure": "a measured one from the Crystallography Open Database", "before_relaxation": {"space_group": "Pc", "cell": {"a": 7.269, "b": 6.361, "c": 12.408, "beta": 106.56}, "sites": [["Ga", "2a", 0, 0.0627, 0], ["Ga", "2a", 0.2514, 0.4225, 0.5097], ["Ga", "2a", 0.3738, 0.2488, 0.2437], ["Ga", "2a", 0.5075, 0.0757, 0.0021], ["Sn", "2a", 0.8498, 0.3801, 0.1976], ["S", "2a", 0.0915, 0.0692, 0.1931], ["S", "2a", 0.2169, 0.2449, 0.9285], ["S", "2a", 0.368, 0.4135, 0.6951], ["S", "2a", 0.4828, 0.2634, 0.4391], ["S", "2a", 0.6094, 0.0647, 0.1948], ["S", "2a", 0.7327, 0.2652, 0.9536], ["S", "2a", 0.9613, 0.2716, 0.4375]]}}, "measured": ["Measured at an unlisted temperature: a = 7.269 Å, b = 6.361 Å, c = 12.408 Å and β = 106.56° (Luo et al., Chemistry of Materials, 2014; COD 4001920). The relaxed volume is 1.7% larger. In the measured cell, the relaxed fractional coordinates put every atom within 0.07 Å of its measured place."], "notes_on_the_results": {"notes": ["Relaxed Ga₄SnS₇: space group Pc, 24 atoms in the primitive cell, 23.29 Å³ per atom, 3.70 g/cm³", "Neighbours: Ga1, Ga2, Ga3 and Ga4 have 4 S at 2.22 to 2.34 Å [GaS₄ tetrahedron, angles 103 to 118°]. Sn has 4 S at 2.65 to 3.00 Å [SnS₄, all to one side, with angles of 78 to 154°]. S1, S5 and S7 have 2 Ga at 2.26 to 2.30 Å (103 to 106° apart) and 1 Sn at 2.65 to 2.91 Å. S2 and S4 have 3 Ga at 2.29 to 2.34 Å. S3 has 2 Ga at 2.22 and 2.23 Å (104° apart). S6 has 2 Ga at 2.25 and 2.26 Å (107° apart) and 1 Sn at 3.00 Å. The shortest Ga–Ga distance is 3.51 Å and Ga–Sn 3.53 Å.", "Formation energy: −0.737 eV per atom, from α-Ga (space group Cmce), grey Sn (space group Fd-3m) and orthorhombic S₈ (space group Fddd).", "Magnetism: no moments survive from a start with parallel spins.", "Band gap (SCAN): 2.67 eV, indirect, from the zone-boundary point k = (0.5, 0, 0) to Γ. The least direct gap is 2.89 eV, at Γ. Here k is in the reciprocal axes of the conventional cell."]}, "run_times": {"this_calculation": ["The learned potential PET-MAD, first guess at the structure, which DFT may not use (24 atoms): 11 s on 4 vCPUs (AMD EPYC).", "VASP, SCAN single point, 2 runs (24 atoms): 12 min (12 k-points, spin-polarised, light settings) and 25 min (36 k-points) on 16 vCPUs (AMD EPYC).", "The learned potential PET-OMat, finite-difference Hessian to precondition DFT's relaxation (24 atoms): 11 s on 4 vCPUs (AMD EPYC).", "VASP, SCAN relaxation (24 atoms, 12 k-points, 10 steps): 51 min on 16 vCPUs (AMD EPYC).", "VASP, SCAN single point with band energies (24 atoms, 24 k-points, bands at 96 k-points): 43 min on 16 vCPUs (AMD EPYC).", "Together these used 35 vCPU-hours."]}}